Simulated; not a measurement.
{"conductor": "Ni2Al3 (D513)", "space_group": "P-3m1 (164)", "shape": "a free-standing wire along [0001]", "atoms_in_the_bare_cut's_repeat": "Al6Ni4", "nominal_diameter_nm_at_r²SCAN's_lattice": 0.59, "series": ["The wires of Ni2Al3 (D513) along [0001]"], "about": "The ballistic conductance counts the channels that are open along the current, with the atoms at rest. It's the most that this perfect periodic structure could pass, with ideal contacts, and isn't a resistivity: a real line conducts far less once it's longer than a mean free path, and roughness can scatter its surface's states most.", "method": "Plane-wave PAW DFT in VASP, in r²SCAN, PBEsol and RPBE, at 450 eV, with the datasets Al and Ni, about 11 Å of vacuum and no dipole correction. The structure is r²SCAN's, and in PBEsol and RPBE it's scaled evenly to that method's own bulk volume, without being relaxed again. The self-consistent run, which gives the work function, has a Gaussian smearing of 0.06 eV, and k-points that span 60 Å or more. In its fixed potential we took the bands and their slopes at 57 k-points in r²SCAN, on a mesh that is 5 times as fine near the Fermi level. Our own script then continued each level linearly across its cell of that mesh, found the chemical potential at 300 K, and averaged the number of open channels over the electrons' energies. The bulk's values are calculated likewise, along the same direction. The nominal diameter and cross-section are those of a cylinder that holds the conductor's atoms at the bulk's mean volume for an atom. The excess energy is at 0 K, over as much of the bulk crystal as its atoms make. 1 fΩ m² is 10⁻¹⁵ Ω m², and one quantum is 77.5 µS.", "structure_found_by": "Of the round cuts of about this diameter through the crystal, we took the one that breaks the fewest bonds for its girth and keeps near the formula, by a count of bonds and not by DFT. It keeps r²SCAN's bulk lattice along its axis, in the shortest repeat. PBEsol relaxed all its atoms, both as cut and from a shaken start with no symmetry. The shaken one ended no lower, to within 5 meV, so r²SCAN then relaxed the other. Longer repeats and other packings weren't searched, so it needn't be the lowest form, and a real wire might reconstruct or break up. r²SCAN's relaxation has 0.1 eV of smearing, and k-points that span 80 Å or more. With those it also tried a start with parallel moments and one with mixed signs. No moment of 0.1 μB stayed that lowers the cell by 3 meV, so the final runs start with no spin. r²SCAN was also searched again with its final run's settings, from parallel and mixed moments, and the lowest settled state is taken if it's over 3 meV lower, in that method alone and with no further relaxation.", "tests": "Our sums gave free electrons' exact conductance within 1% in one, two and three dimensions, but they can miscount at a node or a small gap, usually upwards, unless the mesh there is very fine. Several metals' bulk conductances are within about 1% of those that a second code, our DFT code, gave by another method, and CoSi's and CuAl2's within 3%. A finer mesh moved most tested bulks' by at most about 1%. In six wires, of Cu, Ru, Mo, NiAl, CoSi and NbAs, a cutoff of 600 eV, 5 Å more vacuum or denser k-points in the self-consistent run moved r²SCAN's conductance by at most 1.3%, its excess energy by 0.2% and its work function by 0.09 eV (2%). Two other settings matter more. ", "lab_check": "The conductance hasn't been checked against measurements. The work functions missed our check, on 24 clean faces of ten elements, in films of 1.5 nm or more, against Derry, Kern and Worth's recommended values (as arXiv:1902.07811 quotes them). On average r²SCAN's were 0.28 eV (5.9%) off, PBEsol's 0.20 eV (4.2%) and RPBE's 0.41 eV (8.7%), mostly too low, where our mark was 5%. Their changes between faces were 38 to 43% off, against a mark of 35%, though about 89% had the right sign.", "doubts": ["Some of these results are doubtful; see the notes after them."], "results": {"r²SCAN": {"ballistic_conductance_along": {"[0001]": {"in_quanta_of_2e2_over_h": 0.534, "per_area_of_the_cross_section_per_fOhm_m2": 0.149, "the_bulk's_per_fOhm_m2": 0.427, "over_the_bulk's": 0.35, "quanta_with_the_chemical_potential_shifted_by_eV": {"-0.2": 3.34, "-0.1": 2.93, "+0.1": 0.925, "+0.2": 1.24}, "conductivity_over_the_bulk's_if_all_states_had_one_lifetime": 0.0948}}, "gap_eV": 0.08, "density_of_states_at_the_chemical_potential_per_eV_and_atom_of_the_conductor": 0.333, "the_bulk's_density_of_states": 0.245, "work_function_eV": 4.39, "excess_energy_eV_per_atom": 1.232, "excess_energy_per_nominal_surface_J_m2": 2.17}, "PBEsol": {"lengths_scaled_by": 1.0001, "ballistic_conductance_along": {"[0001]": {"in_quanta_of_2e2_over_h": 0.517, "per_area_of_the_cross_section_per_fOhm_m2": 0.144, "the_bulk's_per_fOhm_m2": 0.462, "over_the_bulk's": 0.313, "quanta_with_the_chemical_potential_shifted_by_eV": {"-0.2": 3.53, "-0.1": 3.13, "+0.1": 0.91, "+0.2": 1.23}, "conductivity_over_the_bulk's_if_all_states_had_one_lifetime": 0.0981}}, "gap_eV": 0.09, "density_of_states_at_the_chemical_potential_per_eV_and_atom_of_the_conductor": 0.323, "the_bulk's_density_of_states": 0.273, "work_function_eV": 4.36, "excess_energy_eV_per_atom": 1.236, "excess_energy_per_nominal_surface_J_m2": 2.18}, "RPBE": {"lengths_scaled_by": 1.017, "ballistic_conductance_along": {"[0001]": {"in_quanta_of_2e2_over_h": 0.319, "per_area_of_the_cross_section_per_fOhm_m2": 0.0863, "the_bulk's_per_fOhm_m2": 0.449, "over_the_bulk's": 0.192, "quanta_with_the_chemical_potential_shifted_by_eV": {"-0.2": 3.5, "-0.1": 2.91, "+0.1": 0.846, "+0.2": 1.51}, "conductivity_over_the_bulk's_if_all_states_had_one_lifetime": 0.0633}}, "gap_eV": 0.13, "density_of_states_at_the_chemical_potential_per_eV_and_atom_of_the_conductor": 0.209, "the_bulk's_density_of_states": 0.286, "work_function_eV": 4.23, "excess_energy_eV_per_atom": 1.015, "excess_energy_per_nominal_surface_J_m2": 1.73}}, "agreement_on_the_conductance_per_area": {"[0001]": {"range_across_methods_as_percent_of_their_mean": 50, "it_is": "below the bulk's in every method"}}, "inside_the_wire": {"about": "In r²SCAN. The shares of the conductance along [0001] weigh each state by its projections on the atoms' spheres, which favour d orbitals.", "a_bond_joins_atoms_of_the_ideal_cut_within_A": 2.91, "percent_of_the_bulk's_bonds_lost": 43, "mean_change_in_a_bond's_length_percent": -1.6, "widest_distance_across_between_nuclei_A": 4.5, "percent_of_atoms_that_lost_a_bond": 100, "percent_of_the_conductance_on_those": 100}, "structure_in_r²SCAN": {"repeat_A": [[4.8657, 0.0, 0.0]], "currents'_directions": {"[0001]": [1.0, 0.0, 0.0]}, "atoms_A": [["Al", 1.596, 4.353, 7.103], ["Ni", 4.048, 4.405, 7.133], ["Al", 3.137, 2.413, 5.983], ["Ni", 0.738, 2.278, 5.906], ["Al", 0.259, 4.152, 4.735], ["Al", 0.259, 2.202, 8.114], ["Al", 3.061, 5.935, 5.622], ["Ni", 0.654, 6.067, 5.801], ["Al", 3.061, 3.861, 9.214], ["Ni", 0.654, 4.083, 9.238]]}, "notes_on_the_results": {"doubts": ["In r²SCAN, PBEsol and RPBE it has a gap, so only thermal carriers conduct, and their number is very unsure, as these functionals usually underestimate gaps. The work function is then counted from within that gap."]}, "run_times": ["r²SCAN relaxation of a bulk crystal, in VASP, 2 runs (5 atoms): 68 to 247 s each on 16 vCPUs (AMD EPYC).", "r²SCAN bands of a bulk crystal, in VASP (5 atoms): 416 s on 32 vCPUs (AMD EPYC).", "PBEsol relaxation of a bulk crystal, in VASP, 2 runs (5 atoms): 26 to 65 s each on 16 vCPUs (Intel Xeon).", "PBEsol bands of a bulk crystal, in VASP (5 atoms): 139 s on 32 vCPUs (AMD EPYC).", "RPBE relaxation of a bulk crystal, in VASP, 2 runs (5 atoms): 31 to 54 s each on 16 vCPUs (AMD EPYC).", "RPBE bands of a bulk crystal, in VASP (5 atoms): 192 s on 32 vCPUs (AMD EPYC).", "PBEsol relaxation of a wire, in VASP, 2 runs (10 atoms): 202 to 237 s each on 16 vCPUs (AMD EPYC, Intel Xeon).", "r²SCAN relaxation of a wire, in VASP (10 atoms): 308 s on 16 vCPUs (Intel Xeon).", "r²SCAN single point of a wire, in VASP, 4 runs (10 atoms): 327 to 644 s each on 16 vCPUs (AMD EPYC).", "r²SCAN bands of a wire, in VASP (10 atoms): 386 s on 16 vCPUs (AMD EPYC).", "r²SCAN single point of a bulk crystal, in VASP (5 atoms): 129 s on 16 vCPUs (AMD EPYC).", "PBEsol bands of a wire, in VASP (10 atoms): 234 s on 16 vCPUs (Intel Xeon).", "PBEsol single point of a bulk crystal, in VASP (5 atoms): 41 s on 16 vCPUs (AMD EPYC).", "RPBE bands of a wire, in VASP (10 atoms): 284 s on 16 vCPUs (AMD EPYC).", "RPBE single point of a bulk crystal, in VASP (5 atoms): 72 s on 16 vCPUs (Intel Xeon)."]}